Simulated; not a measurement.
{"formula": "CsCuS4", "space_group": "P2_12_12_1", "property": "point defect", "of": {"defect": "P on S's site", "site": ["S", "4a", 0.1506, 0.3597, 0.8486]}, "method": {"name": "HSE06 supercell at one k-point, with the atoms held where r²SCAN+rVV10 left them after a search in PBEsol, and corrected for its size", "program": "VASP 6.6.1, with our DFT code for the band gap and the permittivities, and pydefect 0.10.1 for the correction"}, "notes": ["Only the nearest neighbours are listed, so longer bonds may be left out.", "The remaining notes are on the crystal's structure and ground state.", "r²SCAN+rVV10 puts Cu's and Ag's filled d levels too high, so such a compound's gap is typically 0.6 to 1.1 eV too narrow, and can close."], "caution": "Some of these results are doubtful; see the notes after them.", "values": {"host_band_gap_eV": 2.85, "stable_charges": [1, 0, -1], "transition_levels": [{"charges": "+1/0", "above_valence_band_eV": 0.58, "below_conduction_band_eV": 2.26}, {"charges": "0/-1", "above_valence_band_eV": 1.51, "below_conduction_band_eV": 1.33}]}, "structure": {"cell": {"a": 5.208, "b": 8.713, "c": 13.472}, "sites": [["Cs", "4a", 0.1633, 0.0713, 0.3353], ["Cu", "4a", 0.0338, 0.1423, 0.0623], ["S", "4a", 0.0682, 0.568, 0.9239], ["S", "4a", 0.1212, 0.706, 0.5926], ["S", "4a", 0.1506, 0.3597, 0.8486], ["S", "4a", 0.1818, 0.9007, 0.0963]], "relaxed_in": "r²SCAN+rVV10", "starting_structure": "a measured one from the Crystallography Open Database"}, "ground_state": {"method": "r²SCAN+rVV10", "program": "our DFT code", "energy_above_hull_meV_per_atom": 5, "magnetic_order": "none"}, "notes_on_the_results": {"notes": ["Charges from +1 to −1 were calculated, in a supercell of 48 atoms whose images lie 10.2 Å apart. There, at one mean-value k-point, away from Γ, VASP relaxed eleven defect structures with PBEsol, and then, with r²SCAN+rVV10, the best at each charge that the defect held. A relaxation stops, often at its first step in the second functional, once it is predicted to gain under 4 meV more in the first or 8 meV in the second, and that gain is counted. One that runs out of steps may have up to 50 meV left. The size correction (after Kumagai and Oba) uses a static permittivity of 5.4 to 8.6 by axis. Of three sites it is on the one that is lowest at a charge of −1, by 0.87 and 1.14 eV in PBEsol. Its other charges were started only there, and on another site its levels may differ. Of the four sites that S has, only three were calculated.", "VASP then ran HSE06 on three of the defect's structures and on the perfect cell, with the atoms held. Those are the states that were stable in r²SCAN or might become so, and the hybrid hasn't tested any other charge. The valence-band top is the perfect cell's highest level, moved by r²SCAN's step from its k-point to the true top, and the gap of 2.8 eV is HSE06's by our DFT code.", "As the Fermi level rises through the gap, the defect's charge goes from +1 to 0, then −1. (+1/0) lies 0.58 eV above the valence-band top and 2.26 eV below the conduction-band bottom. (0/−1) lies 1.51 eV above the valence-band top and 1.33 eV below the conduction-band bottom.", "Counting from the valence-band top, the study from r²SCAN+rVV10's energies, in the same gap, has (+1/0) at 0.71 eV; (0/−1) at 1.53 eV.", "At a charge of −1, it has 2 S at 2.14 Å and 1 Cu at 2.27 Å, where S had 2 S at 2.11 Å and 1 Cu at 2.33 Å. At a charge of 0, with one unpaired electron and 54% of the atoms' spin on one P and one Cu, it has 2 S at 2.08 to 2.12 Å and 1 Cu at 2.27 Å, where S had 2 S at 2.11 Å and 1 Cu at 2.33 Å. At a charge of +1, it has 2 S at 2.03 to 2.08 Å and 1 Cu at 2.25 Å, where S had 2 S at 2.11 Å and 1 Cu at 2.33 Å.", "HSE06 often makes so wide a gap too narrow, by a few tenths of an eV or, in the widest, by over 2 eV, so levels may lie further from one edge or both than is given, and one just inside the true gap may be missed."], "on_the_method": {"known_error": "Only two deep acceptors' levels were checked, which were 0.06 and 0.13 eV deeper than measured."}}, "run_times": {"this_property": ["Our DFT code, r²SCAN single point (24 atoms, 16 k-points): 16 s on 4 vCPUs (AMD EPYC).", "Our DFT code, r²SCAN single point (24 atoms, 60 k-points): 18 s on 16 vCPUs (AMD EPYC).", "Our DFT code, r²SCAN single point with band energies, 3 runs (24 atoms, 16 k-points): from 12 s (bands at 19 k-points) to 35 s (bands at 48 k-points) on 16 vCPUs (AMD EPYC), summing to 64 s.", "Our DFT code, HSE06 single point with band energies (24 atoms, 20 k-points, bands at 3 k-points): 5.0 min on 32 vCPUs (Intel Xeon).", "Our DFT code, r²SCAN single point with band energies (24 atoms, 54 k-points, bands at 4 k-points): 11 s on 16 vCPUs (AMD EPYC).", "Our DFT code, r²SCAN DFPT Γ-point phonons, permittivity and Born charges with their ground state (24 atoms, 30 k-points, further k-points of its own for the field's response): 2.4 min on 16 vCPUs (AMD EPYC).", "pydefect, finite-size charge corrections, 12 runs: 2 to 3 s each on 4 vCPUs, summing to 30 s.", "Its runs, timed or not, include those on the perfect crystal, and the semilocal search for the defect's structures."]}}